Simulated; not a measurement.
{"formula": "Ta2FeB2", "space_group": "P4/mbm", "property": "surface energy and work function", "of": {"face": "(1 0 0)", "termination": "half a plane of Fe, with B at 0.64 Å beneath it as cut"}, "method": {"name": "r²SCAN on a slab", "program": "dft", "known_error": "In our r²SCAN tests on four faces of Fe and Ni, work functions were 0.25 to 1.0 eV too low, and Fe's mean surface energy matched measurement; other magnets' are untested."}, "notes": ["The slab was started in the crystal's magnetic order, and no other was tried at the face.", "The surface stress is rough: in our test on one face of a metal, it went from 0.8 to 1.9 N/m with the mesh and the thickness.", "The moments are sizes, for each element's outermost atoms, however deep those lie. Each is within a sphere whose radius is about 0.4 of its atom's shortest bond, so a change in that bond at the face changes the value by that alone.", "The cut leaves half of one plane on each side, and a face that ends in a whole plane can have very different values.", "The slab is bare and stoichiometric. A learned potential (PET-OMat) chose its cut and starting positions, from which r²SCAN relaxed it. A reconstruction may have been missed, and no other thickness was tried.", "The values leave out spin–orbit coupling.", "The remaining notes are on the crystal's structure and ground state.", "r²SCAN can give a metal moments that are too large, or that the real one lacks, and can choose the wrong order."], "values": {"surface_energy_J_per_m2": 3.53, "work_function_eV": 4.39, "tensile_surface_stress_averaged_over_directions_N_per_m": 2.8, "outer_atoms_move_out_from_slab_middle_A": {"Fe": -0.1}, "moment_within_spheres_of_topmost_atoms_μB": {"Fe": 2.75}, "their_moment_within_spheres_in_the_crystal_μB": {"Fe": 2.19}}, "structure": {"cell": {"a": 5.884, "c": 3.252}, "sites": [["Ta", "4g", 0.1811, 0.6811, 0], ["Fe", "2b", 0, 0, 0.5], ["B", "4h", 0.3916, 0.8916, 0.5]], "relaxed_in": "r²SCAN", "starting_structure": "a calculated one from the Materials Project", "slab": {"atoms": 40, "thickness_A": 11.8, "surface_cell": {"a": 6.72, "b": 6.72, "gamma": 57.9}}}, "ground_state": {"method": "r²SCAN", "program": "dft", "energy_above_hull_meV_per_atom": 0, "magnetic_order": "antiferromagnetic"}, "notes_on_the_results": {"notes": ["The cut breaks 20.9 Ta–B (2.39 Å), 20.9 Ta–Fe (2.70 Å), 15.7 Ta–Ta (3.01 to 3.05 Å), 10.5 Fe–B (2.39 Å) and 5.2 B–B (1.80 Å) bonds per nm², for the two new faces together.", "Another cut of this face gives 3.51 J/m², as the mean of its two sides."]}, "run_times": {"this_property": ["The learned potential PET-OMat, first guess at the structure, which DFT may not use (10 atoms): 10 s on 4 vCPUs (AMD EPYC).", "The learned potential PET-OMat, screening and relaxations of candidate slabs, 3 runs (at most 96 atoms): from 31 s (1 face) to 80 s (11 faces) on 16 vCPUs (Intel Xeon), summing to 2.5 min.", "r²SCAN relaxation in a fixed cell, 5 runs (spin-polarised, cell with vacuum): from 63 s (20 atoms, 84 k-points, 5 steps) to 3.4 min (60 atoms, 30 k-points, 6 steps) on 16 vCPUs (AMD EPYC), summing to 10 min.", "r²SCAN single point, 10 runs (spin-polarised): from 29 s (10 atoms, 1,904 k-points) to 3.6 min (60 atoms, 63 k-points, cell with vacuum) on 16 vCPUs (AMD EPYC), summing to 15 min.", "Together these used 7.3 vCPU-hours.", "These runs were for 5 cuts of its faces together."]}}